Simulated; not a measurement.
{"formula": "CaLaPd5Sn2", "space_group": "P4/mmm", "property": "electric field gradients and quadrupole couplings", "method": {"name": "r²SCAN", "program": "our DFT code", "known_error": "In our tests on 74 crystals, 83 quadrupole couplings of various elements lay typically 10% from the measured ones, and within 25% four times in five, though small ones can be far off."}, "notes": ["The gradients are for atoms at rest. Vzz is the tensor's principal value of largest size. A coupling is the size of eQVzz/h, for the isotope's tabulated quadrupole moment Q (Stone, IAEA, INDC(NDS)-0833, 2021). A site's number counts its element's sites in the structure's order.", "Spin–orbit coupling is left out, which can move the gradients at and beside Sn. In our tests it moved some heavy elements' by next to nothing, and Bi's in Bi₂Se₃ by over half."], "caution": "Some of these results are doubtful; see the notes after them.", "structure": {"cell": {"a": 4.466, "c": 9.433}, "sites": [["Ca", "1a", 0, 0, 0], ["La", "1b", 0, 0, 0.5], ["Pd", "1d", 0.5, 0.5, 0.5], ["Pd", "4i", 0, 0.5, 0.2926], ["Sn", "2h", 0.5, 0.5, 0.1503]], "relaxed_in": "r²SCAN", "starting_structure": "a calculated one from the Alexandria database"}, "values": {"sites": {"Ca": {"Vzz_1e21_V_per_m2": -0.91, "asymmetry": 0.0, "isotope": "43Ca", "quadrupole_coupling_size_MHz": 0.899, "highest_NQR_line_MHz": 0.193}, "La": {"Vzz_1e21_V_per_m2": 2.95, "asymmetry": 0.0, "Vzz_axis": "along c", "isotope": "139La", "quadrupole_coupling_size_MHz": 14.7, "highest_NQR_line_MHz": 3.15}, "Pd1": {"Vzz_1e21_V_per_m2": -6.93, "asymmetry": 0.0, "isotope": "105Pd", "quadrupole_coupling_size_MHz": 111, "highest_NQR_line_MHz": 33.2}, "Pd2": {"Vzz_1e21_V_per_m2": -4.41, "asymmetry": 0.27, "isotope": "105Pd", "quadrupole_coupling_size_MHz": 70.3, "highest_NQR_line_MHz": 20.8}, "Sn": {"Vzz_1e21_V_per_m2": 8.36, "asymmetry": 0.0}}}, "ground_state": {"method": "r²SCAN", "program": "our DFT code", "energy_above_hull_meV_per_atom": 90, "magnetic_order": "none"}, "notes_on_the_results": {"notes": ["The gradient at Pd1 and Pd2 is what is left of large parts that cancel. In our repeats of gradients over 0.3 × 10²¹ V/m² that passed our other checks, our DFT code's and VASP's sizes differed by over a quarter at 3 of 36 sites of Pd and 12 of 55 of Pt.", "At Ca, Pd1, Pd2 and Sn, a coarser mesh of k-points may change the gradient by up to a quarter, or by 0.04 × 10²¹ V/m² where it is small."]}, "run_times": {"this_property": ["Our DFT code, r²SCAN single point with electric field gradients (9 atoms, 1,944 k-points): 17 s on 16 vCPUs (AMD EPYC).", "Our DFT code, r²SCAN single point with electric field gradients (9 atoms, 980 k-points): 58 s on 4 vCPUs (Intel Xeon).", "Together these used 8.4 vCPU-minutes."]}}